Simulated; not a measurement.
{"formula": "Ba20RhRu11O48", "space_group": "Pm", "property": "band gap", "method": {"name": "HSE06, without phonons or spin–orbit coupling", "program": "dft", "known_error": "In our one test on a magnet of a 4d or 5d metal HSE06's gap was about 2 eV wider than the measured one, and in 44 magnetic insulators of 3d metals it missed by 0.7 eV on average."}, "notes": ["The least direct gap is taken within one spin.", "Coordinates of k are in the reciprocal axes of the conventional cell.", "The remaining notes are on the crystal's structure and ground state.", "Without a U, r²SCAN can turn an insulating oxide or halide with moments into a metal.", "r²SCAN can give a metal moments that are too large, or that the real one lacks, and can choose the wrong order."], "caution": "Some of these results are doubtful; see the notes after them.", "structure": {"cell": {"a": 10.908, "b": 5.891, "c": 19.787, "beta": 90.06}, "sites": [["Ba", "1a", 0, 0, 0], ["Ba", "1a", 0.0212, 0, 0.3755], ["Ba", "1a", 0.1596, 0, 0.5677], ["Ba", "1a", 0.1835, 0, 0.176], ["Ba", "1a", 0.3158, 0, 0.774], ["Ba", "1a", 0.5077, 0, 0.9922], ["Ba", "1a", 0.5182, 0, 0.6139], ["Ba", "1a", 0.6488, 0, 0.4177], ["Ba", "1a", 0.6768, 0, 0.8184], ["Ba", "1a", 0.8102, 0, 0.2137], ["Ba", "1b", 0.0911, 0.5, 0.7141], ["Ba", "1b", 0.2375, 0.5, 0.322], ["Ba", "1b", 0.2497, 0.5, 0.9194], ["Ba", "1b", 0.3884, 0.5, 0.1143], ["Ba", "1b", 0.4007, 0.5, 0.4888], ["Ba", "1b", 0.5829, 0.5, 0.274], ["Ba", "1b", 0.7287, 0.5, 0.6706], ["Ba", "1b", 0.7442, 0.5, 0.0692], ["Ba", "1b", 0.9038, 0.5, 0.4993], ["Ba", "1b", 0.8876, 0.5, 0.8742], ["Rh", "1a", 0.419, 0, 0.2991], ["Ru", "1a", 0.3219, 0, 0.4199], ["Ru", "1a", 0.5059, 0, 0.1744], ["Ru", "1a", 0.8238, 0, 0.5705], ["Ru", "1a", 0.9187, 0, 0.6869], ["Ru", "1a", 1.0091, 0, 0.8139], ["Ru", "1b", 0.0806, 0.5, 0.0696], ["Ru", "1b", 0.3971, 0.5, 0.6758], ["Ru", "1b", 0.4883, 0.5, 0.8021], ["Ru", "1b", 0.583, 0.5, 0.9176], ["Ru", "1b", 0.8958, 0.5, 0.3142], ["Ru", "1b", 0.9862, 0.5, 0.1881], ["O", "1a", 0.0934, 0, 0.7211], ["O", "1a", 0.2408, 0, 0.3263], ["O", "1a", 0.3912, 0, 0.1029], ["O", "1a", 0.4206, 0, 0.4993], ["O", "1a", 0.5955, 0, 0.2664], ["O", "1a", 0.7397, 0, 0.6636], ["O", "1a", 0.8946, 0, 0.8845], ["O", "1a", 0.9229, 0, 0.4925], ["O", "1b", 0.1615, 0.5, 0.1638], ["O", "1b", 0.3127, 0.5, 0.7694], ["O", "1b", 0.4858, 0.5, -0.0036], ["O", "1b", 0.5104, 0.5, 0.605], ["O", "1b", 0.6676, 0.5, 0.8247], ["O", "1b", 0.8133, 0.5, 0.2192], ["O", "1b", 0.9799, 0.5, 0.9925], ["O", "1b", 1.0107, 0.5, 0.3837], ["O", "2c", 0.1066, 0.2337, 0.8483], ["O", "2c", 0.1827, 0.2715, 0.0376], ["O", "2c", 0.2161, 0.2316, 0.4516], ["O", "2c", 0.2984, 0.2659, 0.643], ["O", "2c", 0.3949, 0.2314, 0.2247], ["O", "2c", 0.4399, 0.2356, 0.3753], ["O", "2c", 0.4618, 0.266, 0.8739], ["O", "2c", 0.5119, 0.2756, 0.7288], ["O", "2c", 0.6059, 0.2317, 0.1381], ["O", "2c", 0.6873, 0.2708, 0.9494], ["O", "2c", 0.7207, 0.2296, 0.5385], ["O", "2c", 0.7991, 0.2669, 0.3476], ["O", "2c", 0.8951, 0.224, 0.7604], ["O", "2c", 0.9448, 0.2344, 0.6153], ["O", "2c", 0.9609, 0.2678, 0.1165], ["O", "2c", 1.0089, 0.2744, 0.2597]], "relaxed_in": "r²SCAN", "starting_structure": "a guess, made by putting other elements into another crystal's structure, and relaxing or resizing it with learned potentials"}, "values": {"band_gap_eV": 0.55, "gap_type": "between opposite spins", "valence_top_at": "zone-boundary point k = (0.5, 0, −0.5)", "conduction_bottom_at": "zone-boundary point k = (0, 0.5, 0.5)", "least_direct_gap_eV": 0.63, "least_direct_gap_at": "zone-boundary point k = (0.5, 0, −0.5)"}, "ground_state": {"method": "r²SCAN", "program": "dft", "energy_above_hull_meV_per_atom": 0, "band_gap_eV": 0.0, "magnetic_order": "ferrimagnetic", "kind_of_order_is_decided_in_this_method": false}, "notes_on_the_results": {"notes": ["The valence top is in the minority spin, and the conduction bottom in the other.", "HSE06 can hold up moments and open a false gap in a compound of a 4d or 5d metal that is really a metal, as many ruthenates and molybdates are.", "The structure was relaxed as a metal's, since r²SCAN leaves it no gap.", "The remaining notes are on the crystal's structure and ground state.", "The magnetic order is undecided, since the lowest states are too close to rank with confidence.", "The ground state leaves out spin–orbit coupling, which is strong on Ru, and can change or remove the moments, and with them the order and any gap."]}, "run_times": {"this_property": ["HSE06 single point with band energies, 3 runs (80 atoms, 4 k-points, spin-polarised): from 2.7 min (bands at 3 k-points) to 7.1 min (bands at 6 k-points) on 32 vCPUs (Intel Xeon), summing to 14 min.", "PBEsol+U single point (80 atoms, 4 k-points, spin-polarised): 30 s on 16 vCPUs (Intel Xeon).", "PBEsol+U search for the lowest filling of the orbitals (80 atoms, 4 k-points, spin-polarised, light settings): 15 min on 16 vCPUs (Intel Xeon).", "PBEsol+U single point, 5 runs (80 atoms, 4 k-points, spin-polarised): 64 s to 2.6 min each on 16 vCPUs, summing to 9.4 min.", "Together these used 14 vCPU-hours."]}}